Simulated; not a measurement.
{"formula": "K5AuSb2", "space_group": "R-3m", "property": "Mössbauer parameters", "of": {"nucleus": "121Sb"}, "method": {"name": "r²SCAN+rVV10", "program": "dft", "known_error": "In our tests its isomer shifts missed 16 measured ones by 0.5 mm/s on average, and its quadrupole couplings missed 83 measured ones of various elements, three of them Sb's, by 10% in the median."}, "notes": ["The parameters are for atoms at rest. Velocities are for the γ ray of 37.13 keV. The coupling is eQVzz, for the ground level's tabulated quadrupole moment Q of −543 mb (Stone, IAEA, INDC(NDS)-0833, 2021).", "The isomer shift is against InSb, from the density at the nucleus by a straight line that is fitted to the measured shifts of 16 sites. In our tests that line put InSb itself at +0.47 mm/s, and not at zero. How well it ranks similar crystals hasn't been tested.", "Spin–orbit coupling is left out, which can move the gradients at and beside Au and Sb. In our tests it moved some heavy elements' by next to nothing, and Bi's in Bi₂Se₃ by over half.", "The remaining notes are on the crystal's structure and ground state.", "The gap in r²SCAN+rVV10 is typically 20 to 30% too narrow, by our tests.", "With spin–orbit coupling a gap in r²SCAN+rVV10 is usually too narrow, so it needn't be nearer the real one than the gap without."], "structure": {"cell": {"a": 5.89, "c": 28.599}, "sites": [["K", "3a", 0, 0, 0], ["K", "6c", 0, 0, 0.1334], ["K", "6c", 0, 0, 0.2833], ["Au", "3b", 0, 0, 0.5], ["Sb", "6c", 0, 0, 0.4077]], "relaxed_in": "r²SCAN+rVV10", "starting_structure": "a calculated one, made by putting other elements into a structure from the Materials Project or the Crystallography Open Database and relaxing it with the learned potential PET-OMat"}, "values": {"sites": {"Sb": {"isomer_shift_mm_per_s": 1.08, "quadrupole_coupling_mm_per_s": -5.18, "Vzz_1e21_V_per_m2": 11.8, "asymmetry": 0, "Vzz_axis": "along c (towards a neighbouring Au)"}}}, "ground_state": {"method": "r²SCAN+rVV10", "program": "dft", "energy_above_hull_meV_per_atom": 0, "magnetic_order": "none"}, "notes_on_the_results": {"notes": ["By Löwdin's projections, Sb's valence shell holds 1.75 s and 4.61 p electrons, of which the p orbital along the axis of Vzz holds 1.38 electrons, and the two across it 1.62 each on average. These counts move charge from anions to cations, so they compare only between sites with like neighbours, and to about 0.03 electron. In our tests such counts followed large changes of a gradient, but not always those of about 10%. In a few test crystals an s electron was worth about −19 mm/s of shift, and a p electron +1.", "The remaining notes are on the crystal's structure and ground state.", "An estimate puts this formula's other structure higher. It rests on a stored DFT result in the DFT code's r²SCAN, shifted by a fit to the scale of the DFT code's r²SCAN+rVV10. Only the shift depends on a structure that a learned potential relaxed."]}, "run_times": {"this_property": ["r²SCAN+rVV10 single point with electric field gradients (8 atoms, 196 k-points): 27 s on 4 vCPUs (Intel Xeon).", "r²SCAN+rVV10 single point (8 atoms, 196 k-points): 29 s on 4 vCPUs (Intel Xeon).", "Together these used 3.7 vCPU-minutes."]}}